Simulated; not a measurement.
{"case": "N in place of As at the interface of Al₀.₂₅Ga₀.₇₅As on GaAs(001)", "method": "The results below are calculated by density functional theory, and not measured. Each follows the name of its functional. The learned potential PET-MAD relaxed 72 starting structures. From its lowest, r²SCAN in our DFT code (PAW, 500 eV, Gaussian smearing of 0.1 eV) relaxed 6 to 0.02 eV/Å on a shifted 3×3 k-mesh, and gave the listed sites' values on 5×5. The cell keeps the clean superlattice's size. HSE06, also in our DFT code, ran on the whole cell at r²SCAN's structures. Its value is its difference from r²SCAN on 2×2, added to r²SCAN's. Taking that on 2×2 with another shift instead moves the energies and shifts that are given by up to 0.01 eV. Band edges are the bulk crystal's in the same functional, placed in the cell by the potential at its atoms. For the lower density, only each region's lowest site, and any undistorted rival of a distorted one, were relaxed again by r²SCAN in a wider cell, with spin where they had it and values on 3×3. The meshes leave a change of under about 0.03 eV between the densities unresolved. A site has spin only where a moment is given. Nothing has spin–orbit coupling.", "check_against_measurements": "Eight partition energies, of B, P and As between Si or Ge and SiGe and of Be and Zn at junctions on GaAs and InP, were compared with values worked out from measured concentrations, after scaling to the measured alloy where that differed. r²SCAN had the preferred side right in all eight and missed them by 0.05 eV (root mean square), and HSE06 by 0.07 eV, against 0.12 eV for guessing no preference. Arsenic was tested only against Ge, and the values on Si are means over two ordered alloys, of which that with 25% Ge gave P no preference. No measurement tested the segregation energies to the interface itself, the shifts, the offsets, any interstitial, any other dopant or host, or any other sort of junction.", "numerical_checks": "In 13 cases at such junctions, r²SCAN single points in VASP came within 0.02 eV of our DFT code's for one segregation energy each and any shift, and a finer k-mesh moved those by up to 0.02 eV. A longer search found no lower site for that energy. In eight more, with Li, Na, Cu, Br, Tl, Pb, Sc and Cd, r²SCAN in VASP came within 0.03 eV.", "limits": "This is one ordered interface at 0 K, with one dopant atom in each cell. It has no steps, dislocations, vacancies, clusters or second phases, which can dominate a real sample, and nothing tests whether so much of the dopant would dissolve.", "interface": "Calculated figures here are r²SCAN's, unless another method is named. The cell is a coherent (001) superlattice of 28 Å of GaAs and 28 Å of Al₀.₂₅Ga₀.₇₅As, in the zinc-blende structure, at r²SCAN's lattice constant of GaAs (a = 5.667 Å). The Al₀.₂₅Ga₀.₇₅As has under 0.1% of strain. The Al₀.₂₅Ga₀.₇₅As is an ordered stand-in for the random alloy, in which every As has one Al and three Ga neighbours. Its cation planes are alternately half Al and pure Ga, and the boundary is taken at the plane of Ga before the first with Al. The atoms and the period were relaxed in r²SCAN from the ideal lattice's sites. No intermixed or stepped interface was tried, and there are no dislocations.", "definitions": "The segregation energy is that of the cell with N on the lowest site found at the interface, less that with it on the lowest found in one side's interior, both in place of As. It is negative where the dopant prefers the interface, which reaches from about 4.5 Å under the boundary to 3.5 Å over it. The boundary is the height at which GaAs, below, meets Al₀.₂₅Ga₀.₇₅As. The energies in sites count from that lowest site at the interface. Every cell is neutral and has one dopant, so in an interior too the dopants form a sheet. Its carriers can pass to the other side, 1 to 2 nm away, so that reference isn't a bulk crystal's at a set Fermi level. The shift is the rise that the dopant gives to the bands of Al₀.₂₅Ga₀.₇₅As against those of GaAs, from the electrostatic potential at each side's deep atoms, followed along its slope to the boundary. Only one of the cell's two interfaces is doped. An offset is the edge of Al₀.₂₅Ga₀.₇₅As less that of GaAs. It wasn't tried in place of Ga or Al or as an interstitial, where it may lie lower.", "dopant_density_in_1e14_per_cm2": 1.56, "segregation_energy_eV": {"from the interior of GaAs": {"r2SCAN": -0.34, "HSE06": -0.34}, "from the interior of Al₀.₂₅Ga₀.₇₅As": {"r2SCAN": -0.01, "HSE06": -0.01}}, "band_offset_shift_eV": {"r2SCAN": 0.05, "HSE06": 0.05}, "lowest_site_at_the_interface": {"relaxed_in": "r2SCAN", "place": "the first atomic layer of Al₀.₂₅Ga₀.₇₅As", "sort": "in place of As", "height_over_the_boundary_A": 1.4, "neighbours": "1 Al at 1.97 Å and 3 Ga at 2.10 to 2.11 Å", "replaces_atom": 81}, "partition_energy_eV": {"inside Al₀.₂₅Ga₀.₇₅As less inside GaAs": {"r2SCAN": -0.33, "HSE06": -0.33}}, "band_offsets_eV": {"r2SCAN": {"clean": {"valence": -0.13, "conduction": 0.21}, "doped": {"valence": -0.08, "conduction": 0.26}}, "HSE06": {"clean": {"valence": -0.13, "conduction": 0.19}, "doped": {"valence": -0.08, "conduction": 0.24}}}, "at_a_lower_density_in_r2SCAN": {"dopant_density_in_1e14_per_cm2": 0.78, "segregation_energy_eV": {"from the interior of GaAs": -0.35, "from the interior of Al₀.₂₅Ga₀.₇₅As": 0.0}, "band_offset_shift_eV": 0.02, "neighbours_at_the_interface": "1 Al at 1.96 Å and 3 Ga at 2.09 Å"}, "sites": [{"relaxed_in": "r2SCAN", "place": "the interior of GaAs", "sort": "in place of As", "height_over_the_boundary_A": -15.6, "neighbours": "4 Ga at 2.08 Å", "replaces_atom": 33, "counts_as_the_interface": false, "energy_eV": {"r2SCAN": 0.34, "HSE06": 0.34}}, {"relaxed_in": "r2SCAN", "place": "the eighth atomic layer of GaAs", "sort": "in place of As", "height_over_the_boundary_A": -9.9, "neighbours": "4 Ga at 2.08 Å", "replaces_atom": 49, "counts_as_the_interface": false, "energy_eV": {"r2SCAN": 0.34}}, {"relaxed_in": "r2SCAN", "place": "the fourth atomic layer of GaAs", "sort": "in place of As", "height_over_the_boundary_A": -4.3, "neighbours": "4 Ga at 2.08 Å", "replaces_atom": 65, "counts_as_the_interface": true, "energy_eV": {"r2SCAN": 0.34}, "band_offset_shift_eV": {"r2SCAN": -0.01}}, {"relaxed_in": "r2SCAN", "place": "the second atomic layer of GaAs", "sort": "in place of As", "height_over_the_boundary_A": -1.4, "neighbours": "4 Ga at 2.08 Å", "replaces_atom": 73, "counts_as_the_interface": true, "energy_eV": {"r2SCAN": 0.35}, "band_offset_shift_eV": {"r2SCAN": 0.01}}, {"relaxed_in": "r2SCAN", "place": "the first atomic layer of Al₀.₂₅Ga₀.₇₅As", "sort": "in place of As", "height_over_the_boundary_A": 1.4, "neighbours": "1 Al at 1.97 Å and 3 Ga at 2.10 to 2.11 Å", "replaces_atom": 81, "counts_as_the_interface": true, "energy_eV": {"r2SCAN": 0.0, "HSE06": 0.0}, "band_offset_shift_eV": {"r2SCAN": 0.05, "HSE06": 0.05}}, {"relaxed_in": "r2SCAN", "place": "the interior of Al₀.₂₅Ga₀.₇₅As", "sort": "in place of As", "height_over_the_boundary_A": 12.8, "neighbours": "1 Al at 1.97 Å and 3 Ga at 2.10 to 2.11 Å", "replaces_atom": 113, "counts_as_the_interface": false, "energy_eV": {"r2SCAN": 0.01, "HSE06": 0.01}}], "change_in_an_electrons_potential_energy": {"about": "In r²SCAN, with the dopant on that lowest site: the median over the other atoms in slices of 4 Å, against the deep atoms of GaAs.", "height_over_the_boundary_A": [-26, -22, -18, -14, -10, -6, -1, 2, 6, 10, 14, 18, 22, 26, 28], "eV": [0.01, 0.01, 0.0, 0.0, 0.0, -0.01, 0.01, 0.15, 0.04, 0.03, 0.02, 0.02, 0.02, 0.01, 0.01]}, "structures": {"about": "Cartesian positions in Å, both relaxed in r²SCAN. The doped one has the lowest site at the interface, and began from PET-MAD's relaxed structure. Atoms count from 1.", "cell": [[8.0147, 0.0, 0.0], [0.0, 8.0147, 0.0], [0.0, 0.0, 56.6979]], "boundary_z": 27.62, "clean": ["As 4.007 2.005 0.701", "As -0.001 6.013 0.701", "As 4.007 6.010 0.701", "As -0.001 2.002 0.701", "Ga -0.001 0.000 2.118", "Ga 4.007 4.007 2.118", "Ga 4.007 0.000 2.116", "Ga 0.000 4.007 2.116", "As 2.004 0.000 3.534", "As 6.011 4.007 3.534", "As 6.010 0.000 3.534", "As 2.003 4.007 3.534", "Ga 2.004 2.003 4.951", "Ga 6.011 6.011 4.951", "Ga 2.004 6.011 4.951", "Ga 6.011 2.004 4.951", "As 4.008 2.003 6.367", "As 0.000 6.011 6.368", "As 4.007 6.010 6.368", "As 0.000 2.003 6.367", "Ga 0.000 0.000 7.784", "Ga 4.007 4.007 7.784", "Ga 4.007 0.000 7.784", "Ga 0.000 4.007 7.784", "As 2.004 0.000 9.201", "As 6.011 4.007 9.201", "As 6.011 0.000 9.201", "As 2.004 4.007 9.201", "Ga 2.004 2.003 10.618", "Ga 6.011 6.011 10.618", "Ga 2.003 6.011 10.618", "Ga 6.011 2.004 10.618", "As 4.007 2.004 12.035", "As 0.000 6.011 12.035", "As 4.007 6.011 12.035", "As 0.000 2.004 12.034", "Ga -0.001 0.000 13.451", "Ga 4.007 4.008 13.451", "Ga 4.007 0.000 13.452", "Ga -0.001 4.007 13.451", "As 2.003 0.001 14.868", "As 6.010 4.008 14.868", "As 6.010 0.001 14.868", "As 2.003 4.008 14.868", "Ga 2.003 2.004 16.284", "Ga 6.010 6.012 16.285", "Ga 2.003 6.012 16.285", "Ga 6.010 2.005 16.284", "As 4.006 2.004 17.701", "As -0.001 6.012 17.701", "As 4.006 6.012 17.701", "As -0.001 2.005 17.701", "Ga -0.001 0.001 19.118", "Ga 4.006 4.008 19.118", "Ga 4.006 0.001 19.119", "Ga -0.001 4.008 19.118", "As 2.002 0.001 20.535", "As 6.009 4.008 20.535", "As 6.009 0.001 20.535", "As 2.002 4.008 20.535", "Ga 2.002 2.004 21.952", "Ga 6.009 6.011 21.952", "Ga 2.002 6.012 21.952", "Ga 6.010 2.004 21.952", "As 4.006 2.004 23.368", "As -0.002 6.011 23.368", "As 4.005 6.012 23.368", "As -0.002 2.005 23.368", "Ga -0.001 0.001 24.784", "Ga 4.006 4.008 24.784", "Ga 4.006 0.000 24.786", "Ga -0.001 4.008 24.786", "As 2.001 0.000 26.201", "As 6.008 4.007 26.201", "As 6.011 0.000 26.201", "As 2.004 4.007 26.201", "Ga 2.003 2.003 27.618", "Ga 6.010 6.011 27.618", "Ga 2.003 6.011 27.618", "Ga 6.010 2.003 27.618", "As 4.007 2.003 29.037", "As 0.000 6.011 29.037", "As 4.007 6.011 29.037", "As -0.001 2.003 29.037", "Al 0.000 0.000 30.454", "Al 4.008 4.007 30.453", "Ga 4.007 0.000 30.456", "Ga -0.001 4.007 30.456", "As 2.001 -0.001 31.872", "As 6.009 4.006 31.872", "As 6.013 -0.001 31.872", "As 2.006 4.006 31.872", "Ga 2.004 2.003 33.291", "Ga 6.011 6.010 33.291", "Ga 2.004 6.010 33.291", "Ga 6.011 2.003 33.291", "As 4.008 2.004 34.710", "As 0.000 6.012 34.710", "As 4.008 6.009 34.710", "As 0.000 2.002 34.710", "Al 0.000 0.000 36.127", "Al 4.007 4.007 36.127", "Ga 4.007 0.000 36.127", "Ga 0.000 4.007 36.127", "As 2.003 0.000 37.544", "As 6.010 4.007 37.545", "As 6.013 0.000 37.544", "As 2.006 4.007 37.544", "Ga 2.004 2.004 38.964", "Ga 6.011 6.011 38.964", "Ga 2.004 6.011 38.964", "Ga 6.011 2.003 38.964", "As 4.008 2.005 40.383", "As 0.000 6.013 40.383", "As 4.008 6.010 40.383", "As 0.000 2.002 40.383", "Al 0.000 0.000 41.800", "Al 4.007 4.008 41.800", "Ga 4.007 0.000 41.800", "Ga -0.001 4.007 41.800", "As 2.002 0.001 43.217", "As 6.009 4.008 43.217", "As 6.012 0.001 43.217", "As 2.005 4.008 43.217", "Ga 2.003 2.004 44.636", "Ga 6.010 6.011 44.637", "Ga 2.003 6.012 44.636", "Ga 6.010 2.004 44.636", "As 4.006 2.006 46.056", "As -0.001 6.013 46.056", "As 4.006 6.010 46.055", "As -0.001 2.003 46.055", "Al -0.001 0.000 47.473", "Al 4.006 4.008 47.473", "Ga 4.006 0.001 47.472", "Ga -0.001 4.008 47.472", "As 2.001 0.001 48.890", "As 6.008 4.008 48.890", "As 6.011 0.001 48.890", "As 2.003 4.008 48.890", "Ga 2.002 2.005 50.309", "Ga 6.010 6.012 50.309", "Ga 2.002 6.012 50.309", "Ga 6.010 2.004 50.309", "As 4.006 2.007 51.728", "As -0.001 6.014 51.728", "As 4.006 6.010 51.728", "As -0.001 2.002 51.728", "Al -0.001 0.001 53.147", "Al 4.006 4.008 53.147", "Ga 4.006 0.001 53.144", "Ga -0.001 4.008 53.144", "As 2.003 0.000 54.563", "As 6.010 4.008 54.563", "As 6.010 0.001 54.563", "As 2.003 4.007 54.563", "Ga 2.003 2.004 55.982", "Ga 6.010 6.011 55.982", "Ga 2.003 6.011 55.982", "Ga 6.011 2.004 55.982"], "doped": ["As 3.990 2.016 0.682", "As -0.018 6.024 0.682", "As 3.990 6.021 0.682", "As -0.018 2.013 0.682", "Ga -0.018 0.011 2.108", "Ga 3.990 4.019 2.108", "Ga 3.990 0.011 2.105", "Ga -0.018 4.019 2.105", "As 1.987 0.012 3.531", "As 5.994 4.019 3.531", "As 5.993 0.012 3.531", "As 1.986 4.019 3.531", "Ga 1.986 2.015 4.956", "Ga 5.993 6.023 4.956", "Ga 1.986 6.023 4.956", "Ga 5.993 2.015 4.956", "As 3.989 2.016 6.382", "As -0.018 6.023 6.380", "As 3.989 6.023 6.381", "As -0.018 2.016 6.381", "Ga -0.018 0.012 7.805", "Ga 3.989 4.020 7.806", "Ga 3.989 0.012 7.806", "Ga -0.018 4.020 7.805", "As 1.985 0.012 9.231", "As 5.994 4.021 9.231", "As 5.994 0.012 9.231", "As 1.985 4.021 9.231", "Ga 1.985 2.016 10.654", "Ga 5.994 6.024 10.657", "Ga 1.984 6.024 10.657", "Ga 5.993 2.016 10.654", "As 3.989 2.017 12.077", "As -0.018 6.024 12.084", "As 3.989 6.024 12.080", "As -0.018 2.017 12.080", "Ga -0.019 0.016 13.508", "Ga 3.989 4.020 13.502", "Ga 3.989 0.014 13.503", "Ga -0.019 4.018 13.508", "As 1.988 0.016 14.930", "As 5.990 4.018 14.930", "As 5.990 0.016 14.930", "As 1.988 4.018 14.930", "Ga 1.991 2.017 16.360", "Ga 5.990 6.025 16.349", "Ga 1.987 6.024 16.350", "Ga 5.986 2.017 16.360", "As 3.989 2.018 17.800", "As -0.019 6.024 17.767", "As 3.989 6.024 17.778", "As -0.019 2.018 17.775", "Ga -0.019 0.010 19.191", "Ga 3.988 4.034 19.218", "Ga 3.988 0.001 19.217", "Ga -0.019 4.025 19.192", "As 1.971 0.001 20.629", "As 6.006 4.033 20.630", "As 6.006 0.001 20.629", "As 1.971 4.033 20.630", "Ga 1.980 2.016 22.030", "Ga 6.025 6.025 22.080", "Ga 1.951 6.025 22.079", "Ga 5.995 2.016 22.030", "As 3.987 2.016 23.430", "As -0.019 6.026 23.584", "As 3.988 6.025 23.444", "As -0.020 2.017 23.457", "Ga -0.019 0.089 24.967", "Ga 3.988 4.018 24.844", "Ga 3.988 0.015 24.847", "Ga -0.019 3.948 24.962", "As 2.046 0.062 26.330", "As 5.931 3.970 26.323", "As 5.931 0.062 26.329", "As 2.045 3.970 26.324", "Ga 2.266 2.018 27.845", "Ga 5.959 6.021 27.651", "Ga 2.015 6.021 27.651", "Ga 5.710 2.017 27.844", "N 3.987 2.043 29.045", "As -0.020 6.015 29.023", "As 3.987 6.005 29.070", "As -0.020 2.016 29.000", "Al -0.019 0.031 30.396", "Al 3.988 3.669 30.152", "Ga 3.987 0.287 30.212", "Ga -0.020 3.991 30.414", "As 2.031 0.065 31.721", "As 5.920 3.952 31.699", "As 5.944 0.065 31.720", "As 2.056 3.952 31.700", "Ga 1.985 2.019 33.193", "Ga 5.916 6.008 33.075", "Ga 2.060 6.008 33.076", "Ga 5.991 2.018 33.193", "As 3.988 2.012 34.612", "As -0.019 6.015 34.455", "As 3.989 6.015 34.586", "As -0.019 2.011 34.599", "Al -0.018 -0.028 35.958", "Al 3.989 4.017 36.013", "Ga 3.989 0.004 36.011", "Ga -0.019 4.047 35.965", "As 1.971 -0.008 37.411", "As 6.003 4.028 37.415", "As 6.008 -0.007 37.411", "As 1.975 4.028 37.414", "Ga 1.973 2.010 38.827", "Ga 5.997 6.019 38.852", "Ga 1.982 6.019 38.853", "Ga 6.006 2.009 38.827", "As 3.990 2.012 40.246", "As -0.018 6.021 40.280", "As 3.990 6.017 40.272", "As -0.018 2.009 40.269", "Al -0.017 0.010 41.698", "Al 3.990 4.009 41.686", "Ga 3.990 0.014 41.687", "Ga -0.018 4.013 41.697", "As 1.987 0.011 43.118", "As 5.989 4.013 43.117", "As 5.993 0.011 43.118", "As 1.991 4.013 43.117", "Ga 1.987 2.012 44.547", "Ga 5.991 6.019 44.542", "Ga 1.989 6.019 44.542", "Ga 5.993 2.012 44.547", "As 3.990 2.014 45.975", "As -0.017 6.022 45.968", "As 3.990 6.018 45.972", "As -0.017 2.011 45.973", "Al -0.017 0.008 47.396", "Al 3.990 4.017 47.399", "Ga 3.990 0.008 47.398", "Ga -0.017 4.017 47.396", "As 1.984 0.009 48.823", "As 5.992 4.017 48.823", "As 5.996 0.009 48.823", "As 1.987 4.017 48.823", "Ga 1.986 2.013 50.249", "Ga 5.994 6.021 50.250", "Ga 1.986 6.021 50.250", "Ga 5.994 2.013 50.249", "As 3.990 2.016 51.676", "As -0.017 6.023 51.678", "As 3.990 6.019 51.677", "As -0.017 2.011 51.677", "Al -0.018 0.010 53.104", "Al 3.990 4.017 53.103", "Ga 3.990 0.010 53.101", "Ga -0.018 4.017 53.101", "As 1.986 0.011 54.528", "As 5.993 4.018 54.528", "As 5.994 0.011 54.528", "As 1.986 4.018 54.528", "Ga 1.986 2.014 55.955", "Ga 5.993 6.022 55.955", "Ga 1.986 6.022 55.955", "Ga 5.993 2.014 55.955"]}, "run_times": ["r²SCAN relaxation in our DFT code, 7 runs (160 atoms): 256 to 648 s each on 16 vCPUs (AMD EPYC).", "search of the dopant's sites with the learned potential PET-MAD (160 atoms): 221 s on 16 vCPUs (AMD EPYC).", "r²SCAN single point in our DFT code, 11 runs (160 to 320 atoms): 198 to 415 s each on 32 vCPUs (AMD EPYC).", "HSE06 single point in our DFT code, 8 runs (160 atoms): 158 to 220 s each on 32 vCPUs (AMD EPYC).", "r²SCAN single point in our DFT code, 8 runs (160 atoms): 90 to 204 s each on 16 vCPUs (AMD EPYC, Intel Xeon).", "r²SCAN relaxation in our DFT code, 4 runs (320 atoms): 217 to 413 s each on 32 vCPUs (AMD EPYC).", "r²SCAN band edges of a bulk crystal in our DFT code, 4 runs (2 to 8 atoms): 2 to 15 s each on 16 vCPUs (AMD EPYC).", "HSE06 band edges of a bulk crystal in our DFT code, 2 runs (2 to 8 atoms): 8 to 34 s each on 16 vCPUs (AMD EPYC)."]}